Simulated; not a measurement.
{"formula": "AgIrO4", "space_group": "P-1", "property": "altermagnetism and spin splitting", "method": {"name": "r²SCAN", "program": "dft", "known_error": "Its classing of a given order agreed with a second analysis for all 137 antiferromagnets in our tests, so it is as sure as the calculated order and structure."}, "notes": ["These values belong to the calculated collinear order, which may well not be the real one, and another order would have others.", "The values leave out spin–orbit coupling.", "The remaining notes are on the crystal's structure and ground state.", "Without a U, r²SCAN can turn an insulating oxide or halide with moments into a metal.", "The magnetic orders were compared without spin–orbit coupling, which is strong on Ir, and can change which is lowest.", "r²SCAN can give a metal moments that are too large, or that the real one lacks, and can choose the wrong order."], "values": {"is_altermagnet": false, "largest_spin_moment_within_a_sphere_μB": 0.53}, "structure": {"cell": {"a": 4.844, "b": 5.123, "c": 5.963, "alpha": 89.59, "beta": 85.13, "gamma": 84.98}, "sites": [["Ag", "2i", 0.0193, 0.2375, 0.1753], ["Ir", "2i", 0.4897, 0.2516, 0.6495], ["O", "2i", 0.2288, 0.4046, 0.8651], ["O", "2i", 0.2805, 0.955, 0.5979], ["O", "2i", 0.2864, 0.8916, 0.1432], ["O", "2i", 0.2991, 0.452, 0.4099]], "relaxed_in": "r²SCAN", "starting_structure": "a calculated one from the Open Quantum Materials Database"}, "ground_state": {"method": "r²SCAN", "program": "dft", "energy_above_hull_meV_per_atom": 58, "magnetic_order": "antiferromagnetic"}, "notes_on_the_results": {"notes": ["In the calculated order, spins are opposed in all of the Ir–Ir pairs at 3.10 Å and in all at 3.13 Å. The real crystal's pattern can be another.", "It isn't an altermagnet, since an inversion takes one spin's atoms to the other's, which makes the two spins' bands the same at every k-point. None of the orders that were searched is one."]}}